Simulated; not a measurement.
{"formula": "CoTeO3", "space_group": "Pnma", "property": "refractive index and optical absorption", "method": {"name": "r²SCAN+U by independent particles, moved to HSE06's gap, without excitons, local fields, phonons or spin–orbit coupling", "program": "dft", "known_error": "We have no test on magnets, and in our tests on 54 other crystals with direct gaps over 1.2 eV, it missed the refractive index measured below the gap by 3% on average."}, "notes": ["In a magnet one shift for all transitions is crude, and those within an ion's own shell, which colour many such crystals, are missing. If p, d or f levels of Te form a band edge, spin–orbit coupling mixes them, which can brighten a weak or forbidden transition, though not one that parity forbids, and can shrink the spread between polarisations.", "Spin–orbit coupling, which is left out, narrows the band gap by an estimated 0.05 eV, and may move the onsets by as much.", "The onsets share the error of HSE06's gap. In our tests on 44 magnetic insulators of 3d metals, HSE06 missed the measured gap, mostly an edge of absorption, by 0.7 eV on average, and was usually too wide.", "The remaining notes are on the crystal's structure and ground state.", "In our tests on oxides, the gap in r²SCAN with a U missed measured ones by 0.5 eV on average, and was about as often too wide as too narrow.", "r²SCAN+U can choose the wrong magnetic order, or give one to a crystal that really has none."], "structure": {"cell": {"a": 6.026, "b": 7.54, "c": 5.352}, "sites": [["Co", "4a", 0, 0, 0], ["Te", "4c", 0.0099, 0.25, 0.4867], ["O", "4c", 0.4488, 0.25, 0.6635], ["O", "8d", 0.1837, 0.565, 0.6331]], "relaxed_in": "r²SCAN+U (U = 2.3 eV on Co)", "starting_structure": "a calculated one from the Materials Project"}, "values": {"refractive_index_at_long_wavelengths": 2.2, "electronic_permittivity": 4.83, "refractive_index_at_589_nm": 2.26, "refractive_index_at_589_nm_by_polarisation": {"along a": 2.19, "along b": 2.33, "along c": 2.27}, "birefringence_at_long_wavelengths": 0.126, "birefringence_at_589_nm": 0.135, "abbe_number": 26, "onset_of_direct_absorption_at_1_per_μm_eV": 4.16, "onset_above_band_gap_eV": 0.29, "onset_of_direct_absorption_at_10_per_μm_eV": 4.83, "direct_absorption_at_589_nm_per_μm": 0, "efficiency_of_an_ideal_solar_cell_0.5_μm_thick_by_direct_absorption_percent": 0.0}, "ground_state": {"method": "r²SCAN+U", "program": "dft", "energy_above_hull_meV_per_atom": 41, "magnetic_order": "antiferromagnetic"}, "notes_on_the_results": {"notes": ["Every transition is moved up by 1.03 eV, which makes the least direct gap 3.87 eV, as in HSE06. That is also its band gap.", "The transition across r²SCAN+U's least direct gap, at Γ, is forbidden or nearly so: its Kane energy 2|p|²/m is under 0.01 eV. The first transition at that point whose mean Kane energy is 1 eV or more lies 1.12 eV higher.", "Some polarisation reaches 1 per μm at 4.09 eV, and at 4.28 eV all of them do, a spread of 0.18 eV. By axis, it is first reached at 4.10 eV along a, 4.28 eV along b and 4.09 eV along c.", "Up to 11 eV, the mean ε₂, smoothed, has peaks of 7.0 at 6.4 eV and 6.8 at 7.8 eV."]}, "run_times": {"this_property": ["HSE06 single point with band energies (20 atoms, 36 k-points, bands at 3 k-points, spin-polarised): 1.7 min on 16 vCPUs (AMD EPYC).", "r²SCAN+U single point with independent-particle optics, 2 runs (20 atoms, 160 k-points, spin-polarised): 84 s (1 k-point for the optics, 51 empty bands) and 17 min (75 empty bands) on 16 vCPUs (AMD EPYC).", "Together these used 5.4 vCPU-hours."]}}